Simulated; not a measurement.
{"formula": "VWRh6", "space_group": "P4/mmm", "property": "plasma frequency and Fermi velocity", "method": {"name": "r²SCAN", "program": "The DFT code and BoltzTraP2 26.3.1", "known_error": "In our tests on 28 metals, its plasma frequencies missed the measured ones by 13% in the median and were mostly too high, most of all in the magnets Fe and FeSn, at 1.7 and 2.6 times the measured."}, "notes": ["BoltzTraP2 interpolated the bands from 441 irreducible k-points. The sums over the Fermi surface are at 300 K, without spin–orbit coupling. The plasma frequency is Drude's, unscreened. All electrons are taken to have one mean free path λ, which isn't calculated. Correlations that make electrons heavier are left out."], "structure": {"cell": {"a": 5.38, "c": 3.806}, "sites": [["V", "1a", 0, 0, 0], ["W", "1c", 0.5, 0.5, 0], ["Rh", "2f", 0, 0.5, 0], ["Rh", "4k", 0.2487, 0.2487, 0.5]], "relaxed_in": "r²SCAN", "starting_structure": "a calculated one from the Alexandria database"}, "values": {"plasma_frequency_eV": 5.37, "rms_fermi_velocity_1e5_m_per_s": 5.34, "resistivity_times_mean_free_path_1e-16_ohm_m2": 9.69, "lowest_plasma_frequency_eV": 5.14, "highest_plasma_frequency_eV": 5.49, "resistivity_times_mean_free_path_along_best_axis_1e-16_ohm_m2": 9.33, "resistivity_times_mean_free_path_along_worst_axis_1e-16_ohm_m2": 10.5}, "ground_state": {"method": "r²SCAN", "program": "dft", "energy_above_hull_meV_per_atom": 24, "magnetic_order": "none"}, "notes_on_the_results": {"notes": ["The plasma frequency is 5.49 eV in the ab plane and 5.14 along c, with a root mean square of 5.37. On their own k-mesh, these sums have 0.53 states per eV and atom at the Fermi level.", "The resistivity times λ is 9.33 × 10⁻¹⁶ Ω m² in the ab plane and 10.5 along c, with a harmonic mean of 9.69.", "The remaining notes are on the crystal's structure and ground state.", "The crystal lies 24 meV per atom above another structure of this formula, one from OQMD in space group P-6m2."]}, "run_times": {"this_property": ["r²SCAN single point with band energies, 2 runs (8 atoms, 384 k-points): 16 s (bands at 80 k-points) and 20 s (bands at 180 k-points) on 4 vCPUs (AMD EPYC).", "r²SCAN single point with band energies, 3 runs (8 atoms, 384 k-points): from 8 s (bands at 441 k-points) to 13 s (bands at 320 k-points) on 16 vCPUs (AMD EPYC), summing to 33 s.", "BoltzTraP2, band interpolation and Boltzmann transport, 3 runs (8 atoms, 13 bands): from 7 s (80 irreducible k-points) to 13 s (441 irreducible k-points) on 4 vCPUs (Intel Xeon), summing to 29 s.", "Together these used 13 vCPU-minutes."]}}